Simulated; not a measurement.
{"formula": "PbCrO3", "space_group": "Pm-3m", "property": "band gap", "method": {"name": "HSE06, without phonons or spin–orbit coupling", "program": "dft", "known_error": "In our tests HSE06 and r²SCAN disagreed on which magnets are half-metals, as on Co₂MnSi and Co₂FeSi, and we have no test of one spin's gap against measurement."}, "notes": ["HSE06 exaggerates a metal's splitting of the spins, and can make a half-metal of one that really has no such gap, or no moments.", "The calculation keeps the crystal's symmetry, so it could miss a gap that needs orbitals or charges to order, or atoms to pair.", "The remaining notes are on the crystal's structure and ground state.", "r²SCAN+U can choose the wrong magnetic order, or give one to a crystal that really has none."], "caution": "The crystal's structure or ground state is in some doubt; see the notes after the results.", "values": {"band_gap_eV": 0.0, "gap_of_one_spin_eV": 3.61, "sizes_of_the_largest_moments_within_atomic_spheres_μB": {"Cr": 2.06, "O": 0.13}}, "measured": ["Measured: ordered moment 1.9 μB (for Cr, neutron diffraction).", "Measured: ordered moment 1.9 μB (perovskite, for Cr, neutron diffraction).", "Measured: ordered moment 1.9 μB (for Cr, 4.2 K)."], "structure": {"cell": {"a": 3.854}, "sites": [["Pb", "1a", 0, 0, 0], ["Cr", "1b", 0.5, 0.5, 0.5], ["O", "3c", 0, 0.5, 0.5]], "relaxed_in": "r²SCAN+U (U = 1 eV on Cr)", "starting_structure": "a calculated one from the Materials Project"}, "ground_state": {"method": "r²SCAN+U", "program": "dft", "energy_above_hull_meV_per_atom": 137, "band_gap_eV": 0.0, "band_gap_with_spin_orbit_eV": 0.0, "magnetic_order": "ferromagnetic"}, "notes_on_the_results": {"notes": ["It is a half-metal in HSE06: the minority spin has a gap of 3.61 eV, with the Fermi level about 0.2 eV above the gap's lower edge.", "In r²SCAN+U it is a half-metal too.", "The remaining notes are on the crystal's structure and ground state.", "The Cr ions lie on a symmetry axis and, by a rough count from the net moment, may have their d level partly filled. Uniform strains that split it led to no clearly lower state, but no run started from a Jahn–Teller distortion that alternates from ion to ion. So r²SCAN+U could have missed a gap that needs such a distortion, or an order of the orbitals or charges.", "The crystal comes out as a metal with its U, which suits insulators: a U favours moments, and an order of charges or orbitals that would open a gap can be missed."]}, "run_times": {"this_property": ["HSE06 single point with band energies, 2 runs (5 atoms, 256 k-points, bands at 2 k-points, spin-polarised): 35 to 50 s each on 16 vCPUs (AMD EPYC).", "PBEsol+U single point, 4 runs (5 atoms, 54 k-points, spin-polarised): 6 to 8 s each on 4 vCPUs (AMD EPYC), summing to 28 s.", "PBEsol+U search for the lowest filling of the orbitals (5 atoms, 54 k-points, spin-polarised, light settings): 11 s on 4 vCPUs (AMD EPYC).", "Together these used 25 vCPU-minutes."]}}